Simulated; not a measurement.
{"formula": "Sr4SeS3", "space_group": "C2/m", "property": "orbital make-up of the electronic states", "method": {"name": "r²SCAN+rVV10, with Löwdin's projections of the states", "program": "our DFT code", "known_error": "In our tests on 61 crystals, our DFT code and VASP agreed within 0.05 eV on a centre and 1 point on a share nine times in ten, but another choice of orbitals often changes a share by 10 to 60% of itself, and typically moves a centre by 0.1 eV, or by 0.3 for an early metal's d and 0.7 for a metal's p."}, "notes": ["Our DFT code projects the states on free atoms' orbitals, made orthogonal by Löwdin's method, and our own script averages over energy, so counts and shares are approximate.", "A shell's centre is the mean energy of the middle 80% of its filled states, over all its element's atoms, and its marks are the means around their 10% and 90% points. Its count includes its share of the bonds, so a formally empty shell has one too.", "Energies are from the valence-band top, and states are counted down to −17 eV. A shell may have gaps between its marks, so its centre is a mean and needn't be a level. Weight in a distant band can pull a mark far out, and the centre too.", "The shares of the highest filled and the lowest empty state are means over any states that are degenerate with them. Those within 0.3 eV can differ, since a flatter band nearby can outweigh that state.", "The rest of the states lies in shells that aren't named, such as most elements' outer s, or in no orbital, as between the atoms. Most metals' empty p shells aren't projected on, so their neighbours' counts and shares take in part of that weight.", "The empty d shell of Sr is projected on for the shares, and not for the counts.", "The d shell of Sr is wide enough to take in part of the neighbours' states, so its weight in the filled states can be too high.", "These states are calculated without spin–orbit coupling, which would split Se 4p.", "The remaining notes are on the crystal's structure and ground state.", "The gap in r²SCAN+rVV10 is typically 20 to 30% too narrow, by our tests."], "values": {"filled_shells": {"Se 4p": {"electrons_per_atom": 5.5, "centre_eV": -1.0, "lower_mark_eV": -2.0, "upper_mark_eV": -0.4}, "S 3p": {"electrons_per_atom": 5.5, "centre_eV": -1.24, "lower_mark_eV": -2.1, "upper_mark_eV": -0.6}}, "shares_within_0.3_eV_of_the_valence_band_top_percent": {"S 3p": 52, "Se 4p": 40, "Sr 4d": 6, "the rest": 2}, "shares_within_0.3_eV_of_the_conduction_band_bottom_percent": {"Sr 4d": 95, "S 3p": 1, "Se 4p": 1, "the rest": 3}, "shares_of_the_highest_filled_state_percent": {"S 3p": 51, "Se 4p": 46, "Sr 4d": 1, "the rest": 1}, "shares_of_the_lowest_empty_state_percent": {"Sr 4d": 98, "the rest": 2}}, "structure": {"cell": {"a": 14.241, "b": 4.293, "c": 7.44, "beta": 100.04}, "sites": [["Sr", "4i", 0.1255, 0, 0.3804], ["Sr", "4i", 0.3714, 0, 0.129], ["Se", "2a", 0, 0, 0], ["S", "2d", 0, 0.5, 0.5], ["S", "4i", 0.2514, 0, 0.7491]], "relaxed_in": "r²SCAN+rVV10", "starting_structure": "a calculated one from the Materials Project"}, "ground_state": {"method": "r²SCAN+rVV10", "program": "our DFT code", "energy_above_hull_meV_per_atom": 5, "magnetic_order": "none"}, "run_times": {"this_property": ["Our DFT code, r²SCAN+rVV10 single point with density of states, 2 runs (8 atoms, 144 k-points, 1,568-point k-mesh for the density of states): 39 to 40 s each on 16 vCPUs (AMD EPYC).", "Of these, the runs added for the analysis of the shells (methods run: r²SCAN+rVV10) used 11 vCPU-minutes.", "Of these, the runs added for the analysis of the band edges (methods run: r²SCAN+rVV10) used 10 vCPU-minutes.", "A calculation may also rest on runs that weren't added for it."]}}